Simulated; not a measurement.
{"formula": "KAg2AsSe3S", "space_group": "Cm", "property": "Bader charges", "method": {"name": "r²SCAN+rVV10, with Bader's analysis of the density", "program": "our DFT code", "known_error": "In our tests on over 100 crystals, our DFT code's and VASP's mean charges of an element differed by 0.01 e in the median, and by about 0.3 e at most, in perchlorates, where our DFT code's match a calculation with all the electrons."}, "notes": ["A Bader charge is not an oxidation state: in a salt it's usually smaller, and in an alloy it also counts how the atoms share the space.", "Our own script averages the atoms' charges, and gives any maximum of the density on a bond between two like atoms of a non-metal or metalloid to those atoms.", "The remaining notes are on the crystal's structure and ground state.", "r²SCAN+rVV10 puts Cu's and Ag's filled d levels too high, so such a compound's gap is typically 0.6 to 1.1 eV too narrow, and can close."], "caution": "The crystal's structure or ground state is in some doubt; see the notes after the results.", "values": {"mean_charges_e": {"K": 0.82, "Ag": 0.36, "As": 0.78, "Se": -0.54, "S": -0.7}, "mean_basin_volumes_Å3": {"K": 20.6, "Ag": 23.5, "As": 16.7, "Se": 30.6, "S": 27.3}}, "structure": {"cell": {"a": 8.626, "b": 9.684, "c": 6.566, "beta": 132.13}, "sites": [["K", "2a", 0, 0, 0], ["Ag", "4b", -0.009, 0.2602, 0.422], ["As", "2a", 0.5011, 0, -0.0263], ["Se", "2a", 0.1377, 0, 0.6117], ["Se", "4b", 0.1293, 0.3004, -0.0693], ["S", "2a", 0.5816, 0, 0.3682]], "relaxed_in": "r²SCAN+rVV10", "starting_structure": "a calculated one from the Open Quantum Materials Database"}, "ground_state": {"method": "r²SCAN+rVV10", "program": "our DFT code", "energy_above_hull_meV_per_atom": 20, "magnetic_order": "none"}, "notes_on_the_results": {"notes": ["The remaining notes are on the crystal's structure and ground state.", "The crystal's relaxation moved far from the starting structure."]}, "run_times": {"this_property": ["Our DFT code, r²SCAN+rVV10 single point with Bader charges (8 atoms, 192 k-points): 60 s on 4 vCPUs (Intel Xeon)."]}}